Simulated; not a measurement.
{"formula": "ZrS3", "space_group": "P2_1/m", "property": "relaxed structure and ground state", "method": {"name": "BEEF-vdW", "program": "VASP 6.6.1", "in_general": "The crystal is relaxed with density functional theory in VASP, a plane-wave PAW code, using BEEF-vdW, a nonlocal van der Waals functional that was trained on molecules, solids and surfaces, with spin. DFT starts from a learned potential's guess (PET-MAD or PET-OMat) where that lies near the starting structure, and from the starting structure too where the guess goes far. A few collinear magnetic orders are tried wherever a moment survives, and the relaxation keeps the starting symmetry unless such an order lowers it. All this is at 0 K, for perfectly ordered crystals, without zero-point energy, spin–orbit coupling or a Hubbard U. VASP gives the energies, forces and stresses, and our own optimiser moves the atoms and the cell, with the stress corrected for the finite cutoff."}, "values": {"volume_Å3_per_atom": 22.46, "density_g_per_cm3": 3.46, "formation_energy_eV_per_atom": -1.242, "band_gap_eV": 1.27, "least_direct_gap_eV": 1.29, "magnetic_order": "none"}, "structure": {"cell": {"a": 5.232, "b": 3.656, "c": 9.466, "beta": 97.17}, "sites": [["Zr", "2e", 0.2163, 0.25, 0.3526], ["S", "2e", 0.0208, 0.25, 0.8149], ["S", "2e", 0.6246, 0.25, 0.8163], ["S", "2e", 0.7381, 0.25, 0.4482]], "relaxed_in": "BEEF-vdW", "starting_structure": "a calculated one from the Materials Project", "before_relaxation": {"space_group": "P2_1/m", "cell": {"a": 5.178, "b": 3.652, "c": 9.198, "beta": 97.42}, "sites": [["Zr", "2e", 0.2152, 0.25, 0.3482], ["S", "2e", 0.0234, 0.25, 0.8238], ["S", "2e", 0.6257, 0.25, 0.8241], ["S", "2e", 0.7379, 0.25, 0.4472]]}}, "notes_on_the_results": {"notes": ["Relaxed ZrS₃: space group P2_1/m, 8 atoms in the primitive cell, 22.46 Å³ per atom, 3.46 g/cm³", "Neighbours: Zr has 8 S (2 at 2.62, 4 at 2.63 and 2 at 2.77 Å). S1 has 1 S at 2.07 Å and 2 Zr at 2.63 Å. S2 has 1 S at 2.07 Å and 2 Zr at 2.63 Å. S3 has 4 Zr (2 at 2.62 and 2 at 2.77 Å). The shortest Zr–Zr distance is 3.66 Å.", "The strongest bonds, judged by their lengths, form layers, and the shortest contact between those is S–S at 3.98 Å.", "Formation energy: −1.242 eV per atom, from hcp Zr (space group P6_3/mmc) and orthorhombic S₈ (space group Fddd).", "Magnetism: no moments survive from a start with parallel spins.", "Band gap (BEEF-vdW): 1.27 eV, indirect, from Γ to the zone-boundary point k = (0, 0, 0.5). The least direct gap is 1.29 eV, at the zone-boundary point k = (0, 0, 0.5). Here k is in the reciprocal axes of the conventional cell."]}, "run_times": {"this_calculation": ["VASP, BEEF-vdW single point (8 atoms, 32 k-points, spin-polarised, light settings): 43 s on 16 vCPUs (AMD EPYC).", "The learned potential PET-OMat, finite-difference Hessian to precondition DFT's relaxation, 2 runs (8 atoms): 10 s each on 4 vCPUs (AMD EPYC).", "VASP, BEEF-vdW relaxation, 2 runs (8 atoms): 2.6 min (32 k-points, 5 steps) and 4.6 min (120 k-points, 3 steps) on 16 vCPUs (AMD EPYC).", "VASP, BEEF-vdW single point with band energies (8 atoms, 60 k-points, bands at 148 k-points): 2.9 min on 16 vCPUs (AMD EPYC).", "Together these used 2.9 vCPU-hours."]}}